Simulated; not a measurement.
{"formula": "Al2MoO6", "space_group": "P4_2/mnm", "property": "point defect", "of": {"defect": "Sm on Mo's site"}, "method": {"name": "r²SCAN supercell at one k-point, searched from several starting structures in PBEsol, corrected for its size, and set against HSE06's band edges, with the 4f electrons of Sm held in the core, as many as Sm³⁺ has", "program": "VASP 6.6.1, with our DFT code for the band edges and the permittivity, and pydefect 0.10.1 for the correction", "known_error": "This sort of defect wasn't checked systematically, but donors' levels deeper than 0.1 eV were 0.4 eV from measured ones on average, and anion vacancies' 0.6 eV; any level at which the 4f shell of Sm gains or loses an electron is missing, and so is any charge that needs one, and localised holes were up to 0.8 eV too deep; formation energies were 0.5 eV off for Schottky and Frenkel pairs, nearly all in halides, and a like calculation of neutral oxygen vacancies was 0.8 eV off."}, "notes": ["The 4f electrons of Sm are held in the core, so any band edge, level or trapping that they would bring is left out.", "Only the nearest neighbours are listed, so longer bonds may be left out.", "The remaining notes are on the crystal's structure and ground state.", "The gap in r²SCAN is typically 20 to 30% too narrow, by our tests."], "caution": "Some of these results are doubtful; see the notes after them.", "values": {"host_band_gap_eV": 2.21, "stable_charges": [-1, -2, -3], "further_charges_may_be_stable": true, "transition_levels": [{"charges": "-1/-2", "above_valence_band_eV": null, "below_conduction_band_eV": null}, {"charges": "-2/-3", "above_valence_band_eV": 1.1, "below_conduction_band_eV": 1.11, "kind": "hole localised at the defect"}], "formation_energy_with_fermi_level_at_valence_band_top_eV": {"-1": null, "-2": 10.08, "-3": 11.17}, "formation_energy_with_fermi_level_in_mid_gap_eV": 7.86, "growth_for_these_energies": {"favours_the_defect": "most", "chemical_potentials_from_elements_at_0_K_eV": {"Sm": -8.85, "Mo": -5.14}, "in_equilibrium_with": ["the phases into which the crystal would decompose, in its place", "O₂ gas at 1000 K and 1 bar", "solid Al₂O₃ from the Materials Project", "solid Al₂Mo₃O₁₂ from the Materials Project", "solid Sm₂Mo₃O₁₂ from the Materials Project"]}, "unpaired_electrons_outside_4f_shells": {"-2": 1, "-3": 0}, "capture_of_a_carrier": {"charge_before": -2, "captures": "electron", "zero_phonon_line_eV": 1.11, "relaxation_energy_eV": 0.64, "mean_phonon_energy_meV": 67, "huang_rhys_factor": 9.7, "classical_barrier_to_nonradiative_capture_eV": 0.09, "emission_peak_if_radiative_eV": null, "emission_width_at_300_K_eV": null}}, "structure": {"cell": {"a": 4.487, "c": 8.572}, "sites": [["Al", "4e", 0, 0, 0.336], ["Mo", "2a", 0, 0, 0], ["O", "4f", 0.305, 0.305, 0], ["O", "8j", 0.3019, 0.3019, 0.3338]], "relaxed_in": "r²SCAN", "starting_structure": "a calculated one from the Alexandria database"}, "ground_state": {"method": "r²SCAN", "program": "our DFT code", "energy_above_hull_meV_per_atom": 60, "magnetic_order": "none"}, "notes_on_the_results": {"notes": ["Charges from +1 to −3 were calculated, in a supercell of 90 atoms whose images lie 9.7 Å apart. There, at one mean-value k-point, away from Γ, VASP relaxed 17 defect structures with PBEsol, and then, with r²SCAN, the best at each charge that the defect held. A relaxation stops, often at its first step in the second functional, once it is predicted to gain under 4 meV more in the first or 8 meV in the second, and that gain is counted. One that runs out of steps may have up to 50 meV left. The size correction (after Kumagai and Oba) uses a static permittivity of 25.", "Aligned by the mean electrostatic potential, HSE06's valence-band top lies 0.77 eV below r²SCAN's, and its conduction-band bottom 0.22 eV above r²SCAN's, whose gap is 1.22 eV with the supercell's settings. Unless it is said below, a deep level stays put while those edges move, so its depth changes by that edge's shift.", "The level (−1/−2) isn't given: a further hole may well be held like the one before it, but this method can't show how deeply. At the level (−2/−3) the hole is localised on a single O (one with 2 Al and 1 Sm neighbours). Its energy is taken from the orbital that it empties, in the distorted cell with that orbital filled, since r²SCAN would spread it out, and moves with the valence-band top from r²SCAN to HSE06. It isn't known whether the defect can turn positive.", "At a charge of −3, it has 6 O at 2.19 to 2.23 Å, where Mo had 6 O at 1.90 to 1.94 Å. At a charge of −2 the defect has the localised hole. 56% of its orbital is on one O, with 23% in all on two more O, up to 4.4 Å away. The first O's 2 bonds to Al, of 1.78 Å, lengthen by 0.08 Å, and its bond to Sm, of 2.22 Å, lengthens by 0.03 Å.", "These energies put the crystal 60 meV per atom above its competing phases of other formulas, so it is taken as level with them, which narrows the chemical potentials' range or fixes them.", "At a charge of −2 the defect can capture an electron from the conduction-band bottom, which frees 1.11 eV. The atoms then move, by 1.4 amu^½ Å in mass-weighted distance, and give 0.64 eV to phonons, so the emission peaks at 0.47 eV. Of that relaxation, 0.32 eV is the correction for the cell's size, mostly for the ions' polarisation beyond it. The motion and its forces are only those within the cell. By the forces that set off that motion, the phonons' mean energy is 67 meV, and so the Huang–Rhys factor is 9.7. That makes the band 0.49 eV wide at half its height in the cold, and 0.53 eV at 300 K. The two states' parabolas cross 0.09 eV up, which is the classical barrier to capture without light. Any error in HSE06's gap passes into these energies. Stiff modes rule the phonons' mean energy, so the Huang–Rhys factor is a lower bound. This isn't the light of a transition within Sm's own d or f shells, which wasn't calculated. By these energies so much of what the capture frees goes to phonons that it would hardly give light, so its peak and width are only for information. The electron is taken from its band's edge, though by this method it first traps itself in this crystal, by 0.27 eV, which would lower the zero-phonon line by as much. In our tests in GaN, this method's emission peaks were 0.15 to 0.9 eV too low.", "These further numbers aren't settled. States at a charge of 0 and −1 aren't counted, since this method can't put a further, loosely held hole on the same footing as the trapped first one. If they are counted, then by r²SCAN's own states, at +1, 0, −1, −2 and −3, without the trapped one, (0/−3) lies 0.76 eV above the valence-band top, the metastable (0/−1) lies 0.87 eV above the valence-band top and the metastable (−1/−2) lies 0.96 eV above the valence-band top. A carrier in a wide orbital is counted from its band edge there, and moves with it from r²SCAN to HSE06. The energy of so spread a hole depends on the cell. At its one k-point, the perfect crystal's highest filled level lies 0.15 eV below the valence-band top.", "By this method a hole also traps itself in the perfect crystal, by 0.21 eV, so no more than the rest of its depth binds it to the defect. Whether a charge more positive than −1 is stable isn't known, since that turns on an energy that this method can't give.", "These numbers aren't settled, and are only for information. With the Fermi level at the valence-band top, the formation energy came out at 9.89 eV or less at a charge of 0 and 9.93 eV or less at −1. A bound isn't a run's energy, but that of the next charge with a weakly bound carrier added.", "O₂ is taken as no richer than at 1000 K and 1 bar, and all else is at 0 K. No growth is in equilibrium with so unstable a crystal. Its own atoms' chemical potentials are on average 0.06 eV higher than those that are used, and one element's may be many times that, which would shift the formation energies, but not the levels."]}, "run_times": {"this_property": ["Our DFT code, r²SCAN single point (18 atoms, 75 k-points): 9 s on 4 vCPUs (AMD EPYC).", "Our DFT code, HSE06 single point (18 atoms, 108 k-points): 31 s on 16 vCPUs (AMD EPYC).", "Our DFT code, r²SCAN single point with band energies (18 atoms, 128 k-points, bands at 4 k-points): 13 s on 4 vCPUs (Intel Xeon Platinum 8375C).", "Our DFT code, r²SCAN DFPT Γ-point phonons, permittivity and Born charges with their ground state (18 atoms, 128 k-points, further k-points of its own for the field's response): 5 s on one H100 GPU.", "pydefect, finite-size charge corrections, 25 runs: 1 to 4 s each on 4 vCPUs, summing to 59 s.", "Its runs, timed or not, include those on the perfect crystal, and any on an element, but not those behind its hull of competing phases."]}}